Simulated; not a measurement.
{"formula": "Bi2Te2Se", "space_group": "R-3m", "property": "infrared spectrum", "method": {"name": "r²SCAN+rVV10, from the harmonic vibrations at Γ and the Born charges, with the response to a field in r²SCAN", "program": "dft", "known_error": "In our tests of r²SCAN on 200 measured infrared and Raman lines of 41 crystals, half of the frequencies were within 1.6% and nine in ten within 7%, soft ones worst, but no intensity was compared with a measurement."}, "notes": ["By symmetry, the optical modes are 2A1g + 2Eg, seen in Raman spectra alone; and 2A2u + 2Eu, seen in infrared spectra alone.", "The lines are at their harmonic, transverse frequencies. Stability away from Γ wasn't calculated. Intensities are areas, averaged over directions and for a mole of the formula as it's written. A relative one has the largest as 100, and is null where symmetry forbids the line. Brackets give the direction of the field that is absorbed. Only the main shares of the kinetic energy are given. A line with no motion named may still stretch bonds.", "The remaining notes are on the crystal's structure and ground state.", "The ground state's two gaps alone don't show whether spin–orbit coupling has inverted the bands.", "Without spin–orbit coupling, the gap in r²SCAN+rVV10 of a compound of Pb, Bi or Po can be far wider than the real one, as it is in PbTe and Bi₂Te₃.", "With spin–orbit coupling a gap in r²SCAN+rVV10 is usually too narrow, unless the bands are inverted, so it needn't be nearer the real one than the gap without."], "caution": "Some of these results are doubtful; see the notes after them.", "structure": {"cell": {"a": 4.302, "c": 30.935}, "sites": [["Bi", "6c", 0, 0, 0.3931], ["Te", "6c", 0, 0, 0.2168], ["Se", "3a", 0, 0, 0]], "relaxed_in": "r²SCAN+rVV10", "starting_structure": "a calculated one from the Materials Project"}, "values": {"infrared_active_lines": 4, "strongest_line_cm-1": 73, "its_intensity_km_per_mol": 2060, "total_intensity_km_per_mol": 2331, "highest_polar_longitudinal_frequency_cm-1": 158, "lines": [{"frequency_cm-1": 37, "symmetry": "Eg", "relative_intensity": null, "raman_active": true, "kinetic_energy": "Bi 73%, Te 27%"}, {"frequency_cm-1": 62, "symmetry": "A1g", "relative_intensity": null, "raman_active": true, "kinetic_energy": "Bi 55%, Te 45%"}, {"frequency_cm-1": 73, "symmetry": "Eu (⊥ c)", "relative_intensity": 100, "raman_active": false, "kinetic_energy": "Bi 42%, Se 33%, Te 26%", "motion": "stretches Bi–Te"}, {"frequency_cm-1": 111, "symmetry": "Eg", "relative_intensity": null, "raman_active": true, "kinetic_energy": "Te 73%, Bi 27%", "motion": "stretches Bi–Te"}, {"frequency_cm-1": 119, "symmetry": "Eu (⊥ c)", "relative_intensity": 1, "raman_active": false, "kinetic_energy": "Se 57%, Te 40%"}, {"frequency_cm-1": 134, "symmetry": "A2u (∥ c)", "relative_intensity": 6, "raman_active": false, "kinetic_energy": "Se 83%, Te 17%"}, {"frequency_cm-1": 145, "symmetry": "A2u (∥ c)", "relative_intensity": 6, "raman_active": false, "kinetic_energy": "Te 49%, Bi 44%", "motion": "stretches Bi–Te"}, {"frequency_cm-1": 155, "symmetry": "A1g", "relative_intensity": null, "raman_active": true, "kinetic_energy": "Te 55%, Bi 45%", "motion": "stretches Bi–Te"}]}, "ground_state": {"method": "r²SCAN+rVV10", "program": "dft", "energy_above_hull_meV_per_atom": 0, "magnetic_order": "none"}, "notes_on_the_results": {"notes": ["The Born charges, as means over directions and each element's atoms, are 5.28 for Bi, −2.67 for Te and −5.22 for Se.", "Spin–orbit coupling more than halves the gap in r²SCAN+rVV10, so these values, which leave it out, may be far off."]}, "run_times": {"this_property": ["r²SCAN+rVV10 finite-difference Γ-point phonons with their ground state (5 atoms, 338 k-points): 95 s on 16 vCPUs (AMD EPYC).", "r²SCAN DFPT permittivity and Born charges with their ground state (5 atoms, 338 k-points, 3,600-point k-mesh for the field's response in a reduced basis): 20 min on 32 vCPUs (Intel Xeon).", "Together these used 11 vCPU-hours."]}}